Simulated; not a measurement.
{"formula": "Ir2CuSn4", "space_group": "R-3m", "property": "optical response and colour of a metal", "method": {"name": "r²SCAN", "program": "dft", "known_error": "In our tests on 21 metals, its reflectance near 633 nm missed the measured one by 4 percentage points in the median, but by 19 to 28 in copper, TiN and AuAl₂, and in an earlier test by 38 in VN."}, "notes": ["The spectrum is that of independent particles, without local fields or spin–orbit coupling. The free electrons' damping isn't calculated, but taken as 0.1 eV. The transitions between bands are smeared by 0.1 eV, and their lifetimes, which would smooth peaks and dips, are left out.", "A reflectance is a flat surface's at normal incidence, and the colour is that of its mirror reflection in daylight. They and ε are means over polarisations. The film is free-standing and has that mean ε, and the sunlight is AM1.5G. The sphere is far smaller than the wavelength, and a value for a range is a mean over photon energy.", "The lowest plasmon is taken as the first energy at which ε₁ rises through zero with an ε₂ under 2, or under 5 if that zero is sharp. The strongest peak of energy loss can lie far higher. Over 8 eV ε₁ often grazes zero, so the plasmon can be many eV wide, and another zero could have counted. Its energy hasn't been tested against measurement."], "values": {"unscreened_plasma_energy_of_free_electrons_eV": 5.57, "least_unscreened_plasma_energy_over_polarisations_eV": 3.86, "polarisation_of_plasmon_and_onset": "across c", "lowest_plasmon_eV": 15.58, "interband_onset_eV": null, "reflectance_percent": {"450 nm": 51, "550 nm": 53, "633 nm": 53, "650 nm": 53}, "permittivity_at_633_nm": {"ε1": -0.78, "ε2": 17}, "interband_ε2": {"0.5 eV": 54, "0.75 eV": 38, "1 eV": 27, "1.25 eV": 22, "1.5 eV": 19, "2 eV": 17, "3 eV": 12, "5 eV": 9.7}, "plasmonic_quality_−ε1/ε2_at_633_nm": 0.05, "colour_CIELAB": {"L*": 78, "a*": -1, "b*": 2, "C*": 2}, "sunlight_absorbed_by_an_opaque_piece_percent": 40, "daylight_through_a_10_nm_film_percent": 27, "width_of_hyperbolic_range_eV": 0.0, "absorption_of_a_small_sphere_in_water_um2_per_um3": {"400 to 700 nm": 16, "700 to 1350 nm": 6.0}, "mean_interband_ε2_from_800_to_2500_nm": 31}, "structure": {"cell": {"a": 4.247, "c": 27.265}, "sites": [["Ir", "6c", 0, 0, 0.0953], ["Cu", "3a", 0, 0, 0], ["Sn", "6c", 0, 0, 0.1996], ["Sn", "6c", 0, 0, 0.3828]], "relaxed_in": "r²SCAN", "starting_structure": "a calculated one from the Alexandria database"}, "ground_state": {"method": "r²SCAN", "program": "dft", "energy_above_hull_meV_per_atom": 64, "magnetic_order": "none"}, "notes_on_the_results": {"notes": ["The free electrons' plasma energy is 5.57 eV (6.3 across c and 3.9 along c). The plasmon is given for light polarised across c, where the crystal conducts best. With the transitions between bands, the lowest plasmon lies at 15.58 eV, where that polarisation's ε₁ rises through zero and ε₂, with the free electrons' part, is 0.89.", "Up to 8 eV, the mean ε₂ of the transitions between bands has a local peak of 56 at 0.6 eV. For light polarised across c, the ε₂ of the transitions between bands is already over 1 at 0.3 eV, the lowest energy that is looked at, so no onset is given. A clear window, in which it stays under 1 just above the plasmon, is looked for only where the plasmon lies under 5 eV.", "At 633 nm, by axis, ε is −4.8 + 18i across c and 7.2 + 15i along c. Depending on the polarisation, it reflects 58% across c and 44% along c, a contrast of 14 points.", "The absorption of a small sphere of it in water has no strong, clear peak between 0.5 and 5 eV, but rises to 51 μm² per μm³ by 5 eV. The sphere's plasmon needs ε₁ near −3.5 and a small ε₂.", "From 1.31 eV to 5.03 eV, ε₁ is negative for one polarisation and positive for another. But to count as hyperbolic it has to be larger in size than ε₂ in both, and no such range is 0.05 eV wide. Within that stretch it comes nearest at 1.67 eV, where ε is −9.7 + 19i across c and 6.2 + 12i along c."]}, "run_times": {"this_property": ["r²SCAN single point with independent-particle optics (7 atoms, 400 k-points, 108 bands, k·p interpolation between the k-points): 67 s on 4 vCPUs (AMD EPYC)."]}}